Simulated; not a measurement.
{"formula": "Sr2CrAmO6", "space_group": "P2_1/c", "property": "magnetic ground state among collinear orders", "method": {"name": "r²SCAN+U (U = 1 eV on Cr)", "program": "dft", "known_error": "On oxides and halides with a U in our tests, it told rightly whether a magnet has a net moment or is an antiferromagnet in 158 of 184, missed measured ordered moments by 0.3 μB on average, and gave an order to 10 of 11 that really have none."}, "notes": ["The moments are spins alone, and a site's is that within a sphere whose radius is about 0.4 of its atom's shortest bond.", "A label such as O1 counts that element's sites, in the structure's order.", "The values with spin–orbit coupling rest on a further run, with no atom moved and the spins started along c. All the others leave it out.", "Nearly all the compounds of Am from which the hull is built are copies of like elements' compounds, so a missing competing phase is likelier than usual.", "A partly filled 5f shell has several states in r²SCAN, and a calculation can end in one that is up to 0.1 eV per atom above the lowest, with another gap and another ranking of the magnetic orders. In our tests against measurement, r²SCAN bound trivalent americium too weakly, by about 0.8 eV for each Am atom, and tetravalent by 0.4. So it can make americium divalent where it really isn't.", "The moments on americium are the spins alone, without the orbital moment. In trivalent americium, the usual kind, the orbital moment cancels the spin, so americium may really have no moment.", "r²SCAN puts the filled 5f levels of americium too high and the empty ones too low, so the real gap may be much wider than r²SCAN's, as it was by 1.5 to 2 eV in our tests of three dioxides."], "caution": "Some of these results are doubtful; see the notes after them.", "structure": {"cell": {"a": 5.726, "b": 5.728, "c": 9.884, "beta": 125.16}, "sites": [["Sr", "4e", 0.2425, 0.0288, 0.7486], ["Cr", "2a", 0, 0, 0], ["Am", "2d", 0.5, 0, 0.5], ["O", "4e", 0.1705, 0.2253, 0.4632], ["O", "4e", 0.2365, 0.7088, 0.463], ["O", "4e", 0.3108, 0.0135, 0.2408]], "relaxed_in": "r²SCAN+U (U = 1 eV on Cr)", "starting_structure": "a guess, made by putting other elements into another crystal's structure, with its cell estimated from like compounds, by learned potentials and a fit to DFT's volumes"}, "values": {"magnetic_order": "ferromagnetic", "kind_of_order_is_decided_in_this_method": true, "net_moment_μB_per_formula_unit": 7.0, "magnetisation_T": 0.62, "site_moments_μB": {"Cr": 2.33, "Am": 4.08, "O1": -0.08, "O2": -0.08, "O3": -0.08}, "with_spin_orbit": {"sizes_of_spin_moments_μB": {"Cr": 2.34, "Am": 3.85}, "net_spin_moment_μB_per_formula_unit": 6.85}, "without_it_on_the_same_k_points": {"sizes_of_spin_moments_μB": {"Cr": 2.33, "Am": 4.08}, "net_spin_moment_μB_per_formula_unit": 7.0}, "list_of_orders": [{"order": "parallel spins", "energy_meV_per_magnetic_atom": 0}, {"order": "spins opposed in 1/6 of the Am–Cr pairs at 4.05 Å, 1/3 of the Cr–Cr pairs at 5.72 Å and half of the Am–Cr pairs at 6.99 Å", "energy_meV_per_magnetic_atom": 7.8}, {"order": "spins opposed in 1/3 of the Am–Cr pairs at 4.05 Å, 2/3 of the Cr–Cr pairs at 5.72 Å and all of the Am–Cr pairs at 6.99 Å", "energy_meV_per_magnetic_atom": 12.5}, {"order": "Am opposed to Cr (spins opposed in all of the Am–Cr pairs at 4.05 Å, none of the Cr–Cr pairs at 5.72 Å and all of the Am–Cr pairs at 6.99 Å)", "energy_meV_per_magnetic_atom": 38}]}, "ground_state": {"method": "r²SCAN+U", "program": "dft", "energy_above_hull_meV_per_atom": 22}, "notes_on_the_results": {"notes": ["By their coarse meshes of k-points, the list's energies can be several meV off.", "The pairs that O bridges at over 140° are Am–O–Cr at 4.05 Å (157 to 158°).", "This is the lowest state found from 17 collinear starts. The list's distances and energies, per Cr or Am atom, are from rougher runs with fewer k-points, on the structure relaxed from parallel spins. An order that turns over less often, as with two layers up and two down, or unevenly, as with one spin in four, lies closer to parallel spins, at +7.8 meV per Cr or Am atom in the rougher runs, but isn't counted as the best other state. The list leaves out further states, from +15.5 up."]}}